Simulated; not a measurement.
{"formula": "KScBr4", "space_group": "C2/c", "property": "refractive index and optical absorption", "method": {"name": "r²SCAN+rVV10 by independent particles, moved to HSE06's gap, without excitons, local fields, phonons or spin–orbit coupling", "program": "dft", "known_error": "In our tests on 54 crystals with direct gaps over 1.2 eV, it missed the refractive index measured below the gap by 3% on average, while Abbe numbers were about a quarter too high, and absorption near the edge was often only half the measured."}, "notes": ["The onsets rest on HSE06's gap, which is too narrow in such halides, and leave out excitons, which lower a real edge and so take back part of that error. In our tests on five, that gap lay from 1.5 eV under the measured edge of absorption to 0.3 above it.", "Coordinates of k are in the reciprocal axes of the conventional cell.", "The remaining notes are on the crystal's structure and ground state.", "The gap of a halide in r²SCAN+rVV10 is typically 25 to 35% too narrow, by our tests."], "caution": "The crystal's structure or ground state is in some doubt; see the notes after the results.", "values": {"refractive_index_at_long_wavelengths": 1.83, "electronic_permittivity": 3.35, "refractive_index_at_589_nm": 1.88, "refractive_index_at_589_nm_by_polarisation": {"at 59° from a": 1.83, "along b": 1.9, "at 25° from c": 1.92}, "birefringence_at_long_wavelengths": 0.068, "birefringence_at_589_nm": 0.083, "abbe_number": 22, "onset_of_direct_absorption_at_1_per_μm_eV": 4.27, "onset_above_band_gap_eV": 0.13, "onset_of_direct_absorption_at_10_per_μm_eV": 4.53, "direct_absorption_at_589_nm_per_μm": 0, "efficiency_of_an_ideal_solar_cell_0.5_μm_thick_by_direct_absorption_percent": 0.0}, "structure": {"cell": {"a": 9.46, "b": 14.758, "c": 6.683, "beta": 123.28}, "sites": [["K", "4e", 0, 0.137, 0.25], ["Sc", "4e", 0, 0.5821, 0.25], ["Br", "8f", 0.1583, 0.2962, 0.6817], ["Br", "8f", 0.2054, 0.4536, 0.2177]], "relaxed_in": "r²SCAN+rVV10", "starting_structure": "a calculated one from the Alexandria database"}, "ground_state": {"method": "r²SCAN+rVV10", "program": "dft", "energy_above_hull_meV_per_atom": 43, "magnetic_order": "none"}, "notes_on_the_results": {"notes": ["Every transition is moved up by 0.95 eV, which makes the least direct gap 4.14 eV, as in HSE06. That is also its band gap.", "The transition across r²SCAN+rVV10's least direct gap, at the zone-boundary point k = (0, 1, 0), is forbidden or nearly so: its Kane energy 2|p|²/m is under 0.01 eV. The first transition at that point whose mean Kane energy is 1 eV or more lies 1.55 eV higher.", "The polarisations' onsets lie close together: their spread, from where one reaches 1 per μm to where all do, is 0.07 eV.", "Up to 11 eV, the mean ε₂, smoothed by 0.1 eV, has peaks of 3.1 at 5.0 eV, 3.2 at 6.8 eV, 2.4 at 7.9 eV and 3.6 at 10.2 eV.", "The remaining notes are on the crystal's structure and ground state.", "The crystal's relaxation moved far from the starting structure."]}, "run_times": {"this_property": ["HSE06 single point with band energies (12 atoms, 16 k-points, bands at 5 k-points): 21 s on 16 vCPUs (Intel Xeon).", "r²SCAN+rVV10 single point with independent-particle optics (12 atoms, 40 k-points, 126 bands, k·p interpolation between the k-points): 32 s on 4 vCPUs (AMD EPYC).", "r²SCAN+rVV10 single point with independent-particle optics (12 atoms, 40 k-points, 1 k-point for the optics, 38 empty bands): 18 s on 4 vCPUs (AMD EPYC).", "Together these used 8.9 vCPU-minutes."]}}